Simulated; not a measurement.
{"formula": "CrPO4", "space_group": "Pnma", "property": "Bader charges", "method": {"name": "r²SCAN+U (U = 1 eV on Cr), with Bader's analysis of the density", "program": "our DFT code", "known_error": "In our tests on over 100 crystals, our DFT code's and VASP's mean charges of an element differed by 0.01 e in the median, and by about 0.3 e at most, in perchlorates, where our DFT code's match a calculation with all the electrons."}, "notes": ["A Bader charge is not an oxidation state: in a salt it's usually smaller, and in an alloy it also counts how the atoms share the space.", "Our own script averages the atoms' charges, and gives any maximum of the density on a bond between two like atoms of a non-metal or metalloid to those atoms.", "The remaining notes are on the crystal's structure and ground state.", "In our tests on oxides, the gap in r²SCAN with a U missed measured ones by 0.5 eV on average, and was about as often too wide as too narrow.", "r²SCAN+U can choose the wrong magnetic order, or give one to a crystal that really has none."], "structure": {"cell": {"a": 8.623, "b": 6.275, "c": 4.674}, "sites": [["Cr", "4a", 0, 0, 0], ["P", "4c", 0.1767, 0.25, 0.4776], ["O", "4c", 0.1183, 0.25, 0.7962], ["O", "4c", 0.3587, 0.25, 0.4419], ["O", "8d", 0.1228, 0.0468, 0.3364]], "relaxed_in": "r²SCAN+U (U = 1 eV on Cr)", "starting_structure": "a calculated one from the Alexandria database"}, "values": {"mean_charges_e": {"Cr": 1.98, "P": 3.89, "O": -1.47}, "mean_basin_volumes_Å3": {"Cr": 8.0, "P": 2.8, "O": 13.1}}, "ground_state": {"method": "r²SCAN+U", "program": "our DFT code", "energy_above_hull_meV_per_atom": 13, "magnetic_order": "antiferromagnetic"}, "notes_on_the_results": {"notes": ["The remaining notes are on the crystal's structure and ground state.", "The crystal lies 13 meV per atom above another structure of this formula, a measured one (COD 1544344) in space group Imma."]}, "run_times": {"this_property": ["Our DFT code, r²SCAN+U single point with Bader charges (24 atoms, 144 k-points, spin-polarised): 26 s on 16 vCPUs (AMD EPYC)."]}}